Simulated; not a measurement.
{"subject": "Diffusion of one Ta adatom on Cu(111) under 3% of biaxial compression", "series": ["Adatoms on Cu(111) under 3% of biaxial compression, in which the adatom changes", "Ta adatoms on Cu(111), under strain, in which the biaxial strain changes"], "substrate": "The cell has Cu₆₄ and one adatom, in 9.77 × 9.77 Å at 60°, and is 21.7 Å high. It was cut from the fcc crystal (a = 3.561 Å in r²SCAN+rVV10), with close-packed rows along x, and its lowest 32 atoms are held. The clean slab was relaxed in each semilocal method, also from one random shake, which found nothing lower by over 0.02 eV. No other reconstruction was tried, whatever the real face does.", "method": {"r²SCAN+rVV10": "Plane-wave PAW in the DFT code, with a cutoff of 450 eV (the middle of a smooth one), 3 × 3 k-points centred on Γ, Gaussian smearing of 0.15 eV extrapolated to zero, and a dipole correction. Spin is collinear, with a free moment. Each site and saddle is converged to 0.03 eV/Å on DFT's own forces, and each saddle's DFT curvature along its path is negative or nearly zero, unless a doubt says otherwise. Forces had an SCF tolerance of 1e-6 eV an atom, which is looser than the default. Each energy had the default, and the program's search for lower electronic states.", "PBEsol": "Converged in the same way at its own lattice constant (+0.1%), with a cutoff of 420 eV. Its points began at r²SCAN+rVV10's, and it had no search of its own for other sites or paths.", "RPBE": "Converged in the same way at its own lattice constant (+3.2%), with a cutoff of 420 eV. Its points began at r²SCAN+rVV10's, and it had no search of its own for other sites or paths.", "search": "The learned potential PET-MAD-S v1.6.0 and then PET-OMat-S v1.0.0, corrected to this case's 12 r²SCAN+rVV10 points, proposed the structures. From 6 unlike places it found 2 sites and traced 3 paths between sites, and 2 exchanges with one surface atom, of which DFT followed the lowest if it came within about 0.6 eV of the hops. Every energy here is DFT's, but which sites a saddle joins, and the stability of each point in other directions, rest on that corrected potential. An exchange that DFT didn't follow can still end far below the adatom's lowest site.", "left_out": "The energies have no zero-point or thermal part, and no spin–orbit coupling. The cell is neutral, and the surface has no defects but those named."}, "known_errors": ["No measurement on a strained, capped, alloyed or partly covered metal was compared. Against 87 measured barriers on flat faces, mostly of metals, r²SCAN+rVV10's median error is 26% (0.08 eV), more often too high than too low, which misses our mark of 20%. Between cases that share an adatom or a substrate and differ by over 0.1 eV, it has the right order in 169 of 186 pairs, with a mean error of 47% of the mean difference. The measurements have errors too, and those of different laboratories sometimes differ severalfold. On the 67 that all three have, the median errors are 25% in r²SCAN+rVV10, 26% in PBEsol and 19% in RPBE.", "Against 26 measured adsorption energies of metal atoms, nearly all on metals, r²SCAN+rVV10's median error is 26% (0.53 eV; always guessing the measured median gives 15%), and it binds too strongly in 21. That misses our mark of 10%.", "A harder search from other starts, begun on another potential, was made for 24 random cases of this sort. It changed none of 31 barriers by over 0.03 eV, and 2 more had a value in only one of the searches. Rearranged structures are only met by chance, and it met one over 0.1 eV below the usual search's lowest in 1 of those cases. In one its lowest site was 1.6 eV (20%) higher.", "In 15 random cases on flat metals, two more layers with a finer k-mesh and more vacuum changed barriers by a mean of 0.01 eV (2% of their mean size) and at most 0.03 eV, and adsorption energies by a mean of 0.04 eV (1% or less of their mean size) and at most 0.14 eV. In 1 case the larger cell gave no barrier. In one more the two cells' lowest sites were unlike structures, 2.8 eV apart.", "In 11 random cases on flat metals, a wider cell changed barriers by a mean of 0.01 eV (3% of their mean size) and at most 0.07 eV, and adsorption energies by a mean of 0.04 eV (1% of their mean size) and at most 0.11 eV. In one more the two cells' lowest sites were unlike structures, 1.1 eV apart."], "meanings": "An adsorption energy is from the clean slab and the free atom, and is negative where the atom binds. A barrier for hopping is the highest saddle on the lowest route that was found from the adatom's lowest site to a copy of it, less that site's energy. A structure counts as rearranged, and not as a site, if an atom of the slab has left its place, or if the adatom lies over 2 Å below where it would touch the slab from above (by covalent radii).", "energies_eV": {"barrier for hopping, in the easiest direction": {"r²SCAN+rVV10": 0.035, "PBEsol": 0.039, "RPBE": 0.038}, "adsorption energy": {"r²SCAN+rVV10": -4.02, "PBEsol": -4.534, "RPBE": -3.261}}, "agreement_between_methods": ["The barrier for hopping spans 0.004 eV among these 3 methods, or 11% of their mean size.", "The adsorption energy spans 1.273 eV among these 3 methods, or 32% of their mean size.", "They agree on the sign of each energy that more than one of them gives."], "rates_per_second": {"about": "At 25, 100, 250 and 400 °C, for crossing one copy of that saddle from the site that its barrier counts from, by transition-state theory with no tunnelling or recrossing. Every method takes r²SCAN+rVV10's prefactors, which treat the adatom alone, on a held slab, as a quantum harmonic oscillator. The prefactors haven't been checked against measurements, and an error of 0.1 eV in a barrier changes a rate 49-fold at 25 °C and 5.6-fold at 400 °C.", "hopping, in the easiest direction": {"prefactor": "1.4e12, 1.4e12, 1.4e12, 1.4e12 (from vibrations of 1.3, 2.3 and 4.1 THz at the site, and 2.1 and 4.0 THz across the saddle)", "note": "The barrier is under 3 kT from 25 °C in r²SCAN+rVV10, PBEsol and RPBE. The motion is then no longer by separate hops, and the rate is only a scale.", "r²SCAN+rVV10": "3.6e11, 4.8e11, 6.5e11, 7.7e11", "PBEsol": "3.1e11, 4.2e11, 6.0e11, 7.2e11", "RPBE": "3.2e11, 4.3e11, 6.1e11, 7.3e11", "fastest_over_slowest": "1.2, 1.1, 1.1, 1.1"}}, "routes_in_r²SCAN+rVV10": {"barrier for hopping, in the easiest direction": "Routes of this height span the whole plane. On the corrected potential one of them has 2 moves, of 1.2 and 1.2 Å, and advances by (-2.4, 0.0) Å."}, "sites_and_saddles_in_r²SCAN+rVV10": {"lowest site": {"place": "a bridge", "nearest_neighbours_A": "2 Cu at 2.38, 1 Cu at 2.64, 1 Cu at 2.68", "height_over_the_clean_slab's_outermost_atom_A": 1.83, "most_displaced_atom_of_the_slab": "Cu, by 0.18 Å", "adatom's_Bader_charge_e": 0.7, "adatom's_Hirshfeld_moment_muB": 1.88, "cell's_moment_muB": 2.52, "change_in_the_work_function_eV": -1.11, "atoms_around_the_adatom_A": "Ta 0.00 0.00 0.00; Cu -0.69 -1.12 -1.99; Cu 0.63 1.16 -1.98; Cu 1.76 -1.01 -1.69; Cu -1.82 1.05 -1.66; Cu 0.59 -3.16 -1.79; Cu 3.03 1.08 -1.79; Cu -3.09 -1.04 -1.80; Cu -0.64 3.20 -1.80; Cu -0.64 0.37 -3.96; Cu -1.88 -3.18 -1.84; Cu 1.81 3.22 -1.84"}, "saddle of the hop": {"energy_over_the_lowest_site_eV": 0.035, "place": "0.4 Å from an hcp hollow (above an atom of the second layer)", "nearest_neighbours_A": "1 Cu at 2.35, 2 Cu at 2.47", "height_over_the_clean_slab's_outermost_atom_A": 1.83, "most_displaced_atom_of_the_slab": "Cu, by 0.25 Å", "adatom's_Bader_charge_e": 0.69, "adatom's_Hirshfeld_moment_muB": 1.95, "cell's_moment_muB": 2.6, "change_in_the_work_function_eV": -1.09, "adatom's_rough_share_of_the_motion_along_the_path": 0.76, "atoms_around_the_adatom_A": "Ta 0.00 0.00 0.00; Cu 0.00 -1.15 -2.05; Cu -1.24 1.10 -1.83; Cu 1.24 1.10 -1.83; Cu -2.40 -1.03 -1.69; Cu 2.40 -1.03 -1.69; Cu 0.00 3.20 -1.79; Cu -1.23 -3.18 -1.81; Cu 1.23 -3.18 -1.81; Cu 0.00 0.37 -3.96"}}, "clean_surface": {"work_function_eV": {"r²SCAN+rVV10": 5.09, "PBEsol": 5.06, "RPBE": 4.65}, "top_layer's_d_band_centre_from_the_Fermi_level_eV": {"r²SCAN+rVV10": {"Cu": -2.75}}}, "free_atom": {"moment_muB": {"r²SCAN+rVV10": 3.0, "PBEsol": 3.0, "RPBE": 3.0}}, "run_times": ["r²SCAN+rVV10 relaxation of a bulk metal in the DFT code (1 atoms): 8 s on 8 vCPUs (AMD EPYC).", "r²SCAN+rVV10 relaxation of a clean slab (64 atoms): 264 s on 16 vCPUs (AMD EPYC).", "search for sites and paths on the learned potential PET-MAD-S v1.6.0 (65 atoms): 140 s on 8 vCPUs (AMD EPYC).", "r²SCAN+rVV10 single points that steer the search in the DFT code, 4 runs (65 atoms): 13 to 19 s each on one H100.", "search for sites and paths on the learned potential PET-OMat-S v1.0.0, corrected to the DFT points so far, 3 runs (65 atoms): 57 to 172 s each on 8 vCPUs (AMD EPYC, Intel Xeon).", "r²SCAN+rVV10 points that settle a minimum, and its search for lower states, in the DFT code (65 atoms): 45 s on one H100.", "r²SCAN+rVV10 points that settle a saddle, and its search for lower states, in the DFT code, 2 runs (65 atoms): 41 to 83 s each on one H100.", "r²SCAN+rVV10 single point of a clean slab, with the search for lower states, in the DFT code (64 atoms): 266 s on 16 vCPUs (AMD EPYC).", "r²SCAN+rVV10 states of a free atom in the DFT code (1 atoms): 49 s on 8 vCPUs (AMD EPYC).", "r²SCAN+rVV10 single points for the adatom's vibrations in the DFT code, 2 runs (65 atoms): 34 to 41 s each on one H100.", "PBEsol relaxation of a bulk metal in the DFT code (1 atoms): 7 s on 8 vCPUs (AMD EPYC).", "PBEsol relaxation of a clean slab, 2 runs (64 atoms): 10 to 132 s each on 16 vCPUs (AMD EPYC).", "PBEsol single point of a clean slab, with the search for lower states, in the DFT code (64 atoms): 185 s on 16 vCPUs (AMD EPYC).", "PBEsol states of a free atom in the DFT code (1 atoms): 16 s on 8 vCPUs (AMD EPYC).", "PBEsol points that settle a minimum, and its search for lower states, in the DFT code (65 atoms): 45 s on one H100.", "PBEsol points that settle a saddle, and its search for lower states, in the DFT code, 2 runs (65 atoms): 37 to 50 s each on one H100.", "RPBE relaxation of a bulk metal in the DFT code (1 atoms): 6 s on 8 vCPUs (AMD EPYC).", "RPBE relaxation of a clean slab, 2 runs (64 atoms): 21 to 143 s each on 16 vCPUs (AMD EPYC).", "RPBE single point of a clean slab, with the search for lower states, in the DFT code (64 atoms): 202 s on 16 vCPUs (AMD EPYC).", "RPBE states of a free atom in the DFT code (1 atoms): 17 s on 8 vCPUs (AMD EPYC).", "RPBE points that settle a minimum, and its search for lower states, in the DFT code (65 atoms): 44 s on one H100.", "RPBE points that settle a saddle, and its search for lower states, in the DFT code, 2 runs (65 atoms): 36 to 39 s each on one H100."]}